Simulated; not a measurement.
{"material": "A free film of polar orthorhombic (Pca2₁) ZrO2 with (111) faces, 5 layers of cations thick, at -1.5% biaxial strain, with 1 × (OH⁻ added on the polarisation's positive face and H⁺ added on its negative one) in the cell", "series": ["A free film of polar orthorhombic (Pca2₁) ZrO2 with (111) faces, 5 layers of cations thick, with 1 × (OH⁻ added on the polarisation's positive face and H⁺ added on its negative one) in the cell. What changes is the strain.", "A free film of polar orthorhombic (Pca2₁) ZrO2 with (111) faces, 5 layers of cations thick, at -1.5% biaxial strain. What changes is what cancels the polarisation's bound charge.", "A free film of a compound in the phase polar orthorhombic (Pca2₁) with (111) faces, 5 layers of cations thick, at -1.5% biaxial strain, with 1 × (OH⁻ added on the polarisation's positive face and H⁺ added on its negative one) in the cell. What changes is the compound."], "method": "Plane-wave PAW DFT in VASP 6.6.1, with static nuclei and a 600 eV cutoff, on a neutral periodic film of Zr20O41H2 with 14 Å of vacuum and a dipole correction. It was cut from the crystal's r²SCAN+rVV10 structure (indexed on a cell of 5.273, 5.062 and 5.085 Å at 90.0°, 90.0° and 90.0°), with a face of 7.067 × 7.200 Å at 60.8°. Energies are on a 1×2 k-mesh that is shifted off Γ. Levels are on a 2×2 one with Γ, which can miss a band's edge, and so are HSE06's energies, as differences from r²SCAN+rVV10's. One-shot HSE06 is HSE06's energy and levels on r²SCAN+rVV10's orbitals, without self-consistency. There is no vibrational energy, substrate or electrode. The learned potential PET-MAD, with an electrostatic term of ours, relaxed 792 arrangements of a face on 1 cut of the crystal, with the inside held, and then 45 whole films. It also relaxed 2 starts made from the forms that like films take at another thickness or strain, in a smaller cell or in a like compound. With steps from PET-MAD, r²SCAN+rVV10 relaxed 3 structures, and this is the lowest that keeps the phase. The others ended +0.01 and +0.08 eV from it. No larger cell was searched, and no other phase unless this film or a like one fell into it. Every atom was free, with no symmetry. The other functionals' values are single points on that structure and on its crystal's. By our own marks, a film keeps its phase if at most a twentieth of its middle layers' bonds break, as few are new, and as vectors they lie within 0.35 Å of the crystal's on average. A bond that moves by over 1.2 Å counts as broken.", "known_errors": ["We have no measured energy for this sort of ending.", "The crystals' ionisation energies in HSE06, one-shot or self-consistent, against 9 from photoemission on oxides and GaN: 7% off on average (our mark is 10%), and 3 are too large in size; the changes between them are 71% off (mark 50%), and 24 of 27 go the right way. This missed our marks.", "A search with twice the effort, from another seed, found a lower form, by over 0.02 J/m², in 3 of 34 films with an ending or moved ions that keep their phase. The largest gain was 0.09 J/m², or 8% of their mean surface energy.", "The records give the forms so found, but a film with no such start may have missed as much.", "With hydrogen on the faces, the levels depend on which of several nearly tied arrangements is lowest. In 33 of our first 94 watered films with several forms, those within 0.1 eV of each other differed by over 0.5 eV in the vacuum's step, and by up to 1.9 eV, or 30% of an ionisation energy.", "In PBEsol, Quantum ESPRESSO's energies for each area differ from VASP's by 1.1% on average, in 82 of our bare films.", "On average over the 319 of our bare ZrO2 films that had both, one-shot HSE06 differs from self-consistent HSE06 by 0.2% in the energy for each area, +0.05 eV (+0.6%) in the ionisation energy and +0.12 eV (+2.4%) in the gap."], "doubts": ["Some of these results are doubtful; see the notes after them."], "thickness_at_the_crystal's_density_nm": 1.5, "r²SCAN+rVV10_phase": "Of the 53 bonds that its middle has as cut, it has broken 0, and it has made 0 new. As vectors they lie 0.03 Å from the crystal's. The coordination there is 6.8. So it keeps its phase.", "energies": {"about": "The film's energy over that of its crystal under the same strain and the gases, for the area of its two faces, so it's their mean. The cell takes up 1 H2O, as free molecules at 0 K.", "surface_energy_J_per_m2": {"r²SCAN+rVV10": 1.082, "r²SCAN": 0.874, "PBEsol": 0.845, "LDA": 1.011, "one-shot HSE06": 0.82, "spread_as_percent_of_the_main_value": 24}, "the_compound's_usual_phase": "monoclinic (P2₁/c)", "the_film's_energy_over_that_phase's_crystal_and_the_gases_meV_per_cation": {"r²SCAN+rVV10": 353.3, "r²SCAN": 316.5, "PBEsol": 297.9, "LDA": 314.5, "one-shot HSE06": 305.7}, "its_own_crystal's_part_of_that_meV_per_cation": {"r²SCAN+rVV10": 53.5, "r²SCAN": 74.2, "PBEsol": 63.7, "LDA": 34.3, "one-shot HSE06": 78.4}, "energy_of_the_change_from_the_bare_film_eV": {"for": "each pair of charges", "r²SCAN+rVV10": -2.55, "r²SCAN": -2.324, "PBEsol": -2.257, "LDA": -2.73, "one-shot HSE06": -2.037, "methods_agree_on_the_sign": "yes"}}, "r²SCAN+rVV10_stress": {"about": "The film's stress beyond its crystal's, as the mean of its two faces. It's positive where a face would shrink, and x is along the cell's first axis.", "surface_stress_N_per_m": {"xx": 5.22, "yy": 2.77, "xy": 0.13}, "the_crystal's_own_GPa": {"xx": -5.73, "yy": -6.49, "xy": -0.5}}, "r²SCAN+rVV10_polarisation": {"the_crystal's_bound_charge_by_formal_charges": "0.97 e on each face of the cell (35 μC/cm²), positive on the bottom", "opposite_charge_of_the_moved_ions_e": 1, "cations'_mean_shift_against_the_anions_along_x_y_and_the_normal_A": {"in_the_crystal": [0.206, -0.121, -0.183], "in_the_film's_middle": [0.209, -0.128, -0.19]}, "about_that_shift": "The film's is the crystal's, plus the mean change in each middle cation's offset from the centre of the 8 anions that are its nearest in the unstrained crystal. ", "that_shift_in_the_middle_along_the_crystal's_as_percent_of_it": 103}, "levels_eV": {"the_top's_vacuum_over_the_bottom's": {"r²SCAN+rVV10": -0.22, "r²SCAN": -0.22, "PBEsol": -0.21, "LDA": -0.21}, "about_the_edges": "Against the vacuum beside each face. The film's own edges are its last filled and first empty levels, wherever in the film they lie. The crystal's edges are those of the bulk, placed by the mean potential at the middle layers' cations, so they leave out surface states and confinement.", "the_film's_own_edges": {"r²SCAN+rVV10": {"top": {"ionisation_energy": 6.34, "electron_affinity": 2.11}, "bottom": {"ionisation_energy": 6.56, "electron_affinity": 2.33}, "gap": 4.23}, "one-shot HSE06": {"top": {"ionisation_energy": 7.11, "electron_affinity": 1.66}, "bottom": {"ionisation_energy": 7.33, "electron_affinity": 1.88}, "gap": 5.45}}, "the_crystal's_edges": {"r²SCAN+rVV10": {"top": {"ionisation_energy": 6.59, "electron_affinity": 2.16}, "bottom": {"ionisation_energy": 6.81, "electron_affinity": 2.38}, "gap": 4.42}, "one-shot HSE06": {"top": {"ionisation_energy": 7.33, "electron_affinity": 1.69}, "bottom": {"ionisation_energy": 7.55, "electron_affinity": 1.91}, "gap": 5.64}}, "change_in_the_crystal's_ionisation_energy_from_the_bare_film_as_the_faces'_mean": {"r²SCAN+rVV10": -0.63, "one-shot HSE06": -0.63, "methods_agree_on_the_sign": "yes"}}, "r²SCAN+rVV10_structure": {"about": "Coordinations are Hoppe's effective ones, with their weighted bond lengths. An anion's charge is Bader's, with its hydrogens'. A face's anions are those down to 1.2 Å under its outer layer of cations.", "space_group_within_0.05_A": "P1", "its_cut_leaves_two_like_faces": false, "the_crystal": {"coordination": 6.8, "bond_A": 2.137, "bader_charge_e": 2.68, "anions": ["4 O on 3 cations at 2.11 Å, -1.33 e", "4 O on 4 cations at 2.18 Å, -1.35 e"]}, "layers_of_cations_from_the_top": {"coordination": [5.9, 6.8, 6.8, 6.7, 6.1], "bond_A": [2.115, 2.137, 2.138, 2.138, 2.14], "bader_charge_e": [2.65, 2.68, 2.68, 2.68, 2.65]}, "spacings_between_them_A": [2.993, 3.007, 2.994, 3.008], "their_changes_from_the_crystal's_percent": [-0.3, 0.1, -0.3, 0.1], "each_face's_anions_and_any_foreign_ones_inside": {"top": ["1 O on 2 cations at 2.00 Å, -1.28 e", "4 O on 3 cations at 2.14 Å, -1.34 e", "2 O on 4 cations at 2.18 Å, -1.34 e", "1 OH on 2 cations at 2.20 Å, -0.71 e"], "bottom": ["1 O on 2 cations at 2.04 Å, -1.29 e", "4 O on 3 cations at 2.16 Å, -1.33 e", "2 O on 4 cations at 2.18 Å, -1.35 e", "1 OH on 2 cations at 2.25 Å, -0.69 e"]}, "cell_A": [[7.067, 0.0, 0.0], [3.518, 6.282, 0.0], [0.0, 0.0, 30.1]], "fractional_positions": {"H": "0.9449 0.9952 0.7676; 0.0277 0.5287 0.2324", "O": "0.8985 0.9532 0.7414; 0.3874 0.6553 0.7295; 0.9604 0.5531 0.7220; 0.4408 0.0306 0.7212; 0.7919 0.3331 0.7058; 0.3188 0.3778 0.6777; 0.7805 0.8750 0.6676; 0.1599 0.9613 0.6658; 0.5812 0.6411 0.6398; 0.0459 0.3418 0.6295; 0.6391 0.2361 0.6253; 0.1217 0.6862 0.6211; 0.4523 0.0296 0.6042; 0.9804 0.0544 0.5784; 0.4443 0.5524 0.5682; 0.8253 0.6438 0.5653; 0.2345 0.3239 0.5393; 0.6991 0.0353 0.5308; 0.3015 0.9174 0.5262; 0.7830 0.3702 0.5208; 0.1120 0.7126 0.5052; 0.6422 0.7374 0.4787; 0.1047 0.2299 0.4680; 0.4762 0.3324 0.4652; 0.8921 0.0049 0.4397; 0.3545 0.7240 0.4320; 0.9671 0.5990 0.4269; 0.4441 0.0535 0.4207; 0.7684 0.3967 0.4088; 0.3026 0.4205 0.3771; 0.7617 0.9135 0.3679; 0.1335 0.0184 0.3643; 0.5304 0.6917 0.3433; 0.9866 0.4303 0.3372; 0.6341 0.2783 0.3265; 0.0965 0.7407 0.3209; 0.4114 0.0995 0.3012; 0.9626 0.0913 0.2739; 0.7148 0.7479 0.2691; 0.4269 0.5835 0.2683; 0.0852 0.4109 0.2529", "Zr": "0.6305 0.6901 0.7034; 0.6347 0.1657 0.6960; 0.1243 0.7079 0.6955; 0.1232 0.2371 0.6945; 0.3124 0.3673 0.6017; 0.2993 0.8556 0.6006; 0.7947 0.9051 0.5971; 0.7822 0.3961 0.5921; 0.9744 0.0458 0.5028; 0.9643 0.5345 0.4990; 0.4536 0.5909 0.4974; 0.4438 0.0775 0.4928; 0.6351 0.7273 0.4033; 0.6230 0.2203 0.3996; 0.1114 0.2730 0.3978; 0.1053 0.7627 0.3934; 0.2923 0.4220 0.3040; 0.7731 0.9611 0.3005; 0.2912 0.8885 0.2989; 0.7781 0.4515 0.2909"}}, "notes_on_the_results": {"doubts": ["The bare film that its change counts from is only metastable, 0.11 J/m² over one that has left the phase, in r²SCAN+rVV10."]}, "run_times": ["a crystal's r²SCAN+rVV10 relaxation in VASP, with steps from PET-MAD, 2 runs (12 atoms): 274 to 1,361 s each on 16 vCPUs (AMD EPYC).", "a crystal's r²SCAN+rVV10 relaxation in VASP, with steps from PET-MAD (12 atoms): 678 s on 8 vCPUs (AMD EPYC).", "a search of the faces with the learned potential PET-MAD, 5 runs (60 to 63 atoms): 191 to 656 s each on 16 vCPUs (AMD EPYC, Intel Xeon).", "a film's r²SCAN+rVV10 relaxation in VASP, with steps from PET-MAD, 7 runs (60 to 63 atoms): 644 to 1,271 s each on 16 vCPUs (AMD EPYC, Intel Xeon).", "relaxations with the learned potential PET-MAD, 3 runs (60 to 63 atoms): 70 to 75 s each on 8 vCPUs (AMD EPYC).", "a film's single points in VASP, in r²SCAN+rVV10, r²SCAN, PBEsol and the LDA, with Bader's charges by critic2, 2 runs (60 to 63 atoms): 1,192 to 1,293 s each on 16 vCPUs (AMD EPYC).", "a film's one-shot HSE06 single point in VASP, after one in r²SCAN+rVV10, 2 runs (60 to 63 atoms): 1,348 to 1,412 s each on 16 vCPUs (AMD EPYC, Intel Xeon).", "a crystal's single points in VASP, in r²SCAN+rVV10, r²SCAN, PBEsol and the LDA, with Bader's charges by critic2, 2 runs (12 atoms): 209 to 278 s each on 8 vCPUs (AMD EPYC, Intel Xeon).", "a crystal's one-shot HSE06 single point in VASP, after one in r²SCAN+rVV10, 4 runs (12 atoms): 171 to 309 s each on 8 vCPUs (AMD EPYC).", "a crystal's single points in VASP, in r²SCAN+rVV10, r²SCAN, PBEsol and the LDA, with Bader's charges by critic2, 2 runs (12 atoms): 179 to 240 s each on 16 vCPUs (AMD EPYC).", "a molecule's r²SCAN+rVV10 relaxation in VASP, and its single points in the other functionals (3 atoms): 457 s on 16 vCPUs (AMD EPYC)."]}